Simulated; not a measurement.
{"formula": "C10H11NO3S", "space_group": "P-1", "property": "Bader charges", "method": {"name": "r²SCAN+rVV10, with Bader's analysis of the density", "program": "our DFT code", "known_error": "In our tests on over 100 crystals, our DFT code's and VASP's mean charges of an element differed by 0.01 e in the median, and by about 0.3 e at most, in perchlorates, where our DFT code's match a calculation with all the electrons."}, "notes": ["Sites are numbered by element in the order of the structure's list, and are given only where an element's atoms differ by 0.05 e or more.", "A Bader charge is not an oxidation state: in a salt it's usually smaller, and in an alloy it also counts how the atoms share the space.", "Our own script averages the atoms' charges, and gives any maximum of the density on a bond between two like atoms of a non-metal or metalloid to those atoms.", "The remaining notes are on the crystal's structure and ground state.", "In a crystal of molecules, the gap in r²SCAN+rVV10 was typically 35 to 45% narrower than by G₀W₀ in our tests."], "values": {"mean_charges_e": {"C": 0.14, "H": 0.08, "O": -1.31, "N": -1.41, "S": 3.12}, "charges_of_unlike_sites_e": {"C1": -0.02, "C2": -0.22, "C3": 0.33, "C4": 1.05, "C5": -0.02, "C6": 0.36, "C7": -0.02, "C8": -0.01, "C9": -0.02, "C10": -0.03, "H1": 0.02, "H2": 0.03, "H3": 0.13, "H4": 0.03, "H5": 0.07, "H6": 0.14, "H7": 0.09, "H8": 0.11, "H9": 0.06, "H10": 0.07, "H11": 0.08, "O1": -1.18, "O2": -1.38, "O3": -1.38}, "mean_basin_volumes_Å3": {"C": 9.5, "H": 6.2, "O": 18.3, "N": 11.7, "S": 5.6}}, "structure": {"cell": {"a": 6.808, "b": 7.927, "c": 9.454, "alpha": 100.39, "beta": 94.48, "gamma": 104.95}, "sites": [["C", "2i", -0.0003, 0.0485, 0.1924], ["C", "2i", 0.1997, 0.4384, 0.8352], ["C", "2i", 0.2173, 0.9427, 0.8465], ["C", "2i", 0.2253, 0.3863, 0.6762], ["C", "2i", 0.2484, 0.5231, 0.5887], ["C", "2i", 0.253, 0.7025, 0.6448], ["C", "2i", 0.2657, 0.4704, 0.4419], ["C", "2i", 0.2688, 0.821, 0.5502], ["C", "2i", 0.2833, 0.5882, 0.3497], ["C", "2i", 0.2836, 0.7636, 0.405], ["H", "2i", 0.0147, 0.9181, 0.142], ["H", "2i", 0.0385, 0.0662, 0.3093], ["H", "2i", 0.0372, 0.4206, 0.8463], ["H", "2i", 0.1096, 0.1504, 0.1531], ["H", "2i", 0.2567, 0.9714, 0.9637], ["H", "2i", 0.2623, 0.3582, 0.8993], ["H", "2i", 0.2669, 0.3335, 0.4037], ["H", "2i", 0.2682, 0.9578, 0.5885], ["H", "2i", 0.3298, 0.0406, 0.805], ["H", "2i", 0.297, 0.8581, 0.334], ["H", "2i", 0.2999, 0.546, 0.237], ["O", "2i", 0.2212, 0.232, 0.6276], ["O", "2i", 0.2647, 0.7207, 0.048], ["O", "2i", 0.453, 0.3168, 0.0926], ["N", "2i", 0.2382, 0.7621, 0.7919], ["S", "2i", 0.3304, 0.6625, 0.9108]], "relaxed_in": "r²SCAN+rVV10", "starting_structure": "a measured one from the Crystallography Open Database"}, "ground_state": {"method": "r²SCAN+rVV10", "program": "our DFT code", "energy_above_hull_meV_per_atom": 226, "magnetic_order": "none"}, "notes_on_the_results": {"notes": ["The basins leave out 2% of the cell, where the density is under 0.001 electrons per bohr³.", "The remaining notes are on the crystal's structure and ground state.", "Its volume ends 7% smaller than in the measured structure from which it began. The calculation leaves out thermal and zero-point expansion."]}, "run_times": {"this_property": ["Our DFT code, r²SCAN+rVV10 single point with Bader charges (52 atoms, 80 k-points): 28 s on 16 vCPUs (AMD EPYC)."]}}